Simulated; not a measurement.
{"formula": "C12H4Cl8CrN2", "space_group": "C2/c", "property": "orbital make-up of the electronic states", "method": {"name": "r²SCAN+rVV10, with Löwdin's projections of the states", "program": "our DFT code", "known_error": "In our tests on 61 crystals, our DFT code and VASP agreed within 0.05 eV on a centre and 1 point on a share nine times in ten, but another choice of orbitals often changes a share by 10 to 60% of itself, and typically moves a centre by 0.1 eV, or by 0.3 for an early metal's d and 0.7 for a metal's p."}, "notes": ["Our DFT code projects the states on free atoms' orbitals, made orthogonal by Löwdin's method, and our own script averages over energy, so counts and shares are approximate.", "A shell's centre is the mean energy of the middle 80% of its filled states, over all its element's atoms, and its marks are the means around their 10% and 90% points. Its count includes its share of the bonds, so a formally empty shell has one too.", "What a shell has below the lowest energy that is counted, as in the 2s bands of N, O and F, is left out, so its count can be short.", "Energies are from the valence-band top, and states are counted down to −12 eV. A shell may have gaps between its marks, so its centre is a mean and needn't be a level. Weight in a distant band can pull a mark far out, and the centre too.", "The shares of the highest filled and the lowest empty state are means over any states that are degenerate with them. Those within 0.3 eV can differ, since a flatter band nearby can outweigh that state.", "The rest of the states lies in shells that aren't named, such as most elements' outer s, or in no orbital, as between the atoms. Most metals' empty p shells aren't projected on, so their neighbours' counts and shares take in part of that weight."], "caution": "The crystal's structure or ground state is in some doubt; see the notes after the results.", "values": {"filled_shells": {"Cr 3d": {"electrons_per_atom": 4.4, "centre_eV": -3.49, "lower_mark_eV": -6.8, "upper_mark_eV": -0.6}, "C 2p": {"electrons_per_atom": 2.5, "centre_eV": -5.28, "lower_mark_eV": -9.3, "upper_mark_eV": -0.9}, "N 2p": {"electrons_per_atom": 3.6, "centre_eV": -4.03, "lower_mark_eV": -7.5, "upper_mark_eV": -1.1}, "H 1s": {"electrons_per_atom": 0.7, "centre_eV": -6.07, "lower_mark_eV": -9.6, "upper_mark_eV": -4.3}, "Cl 3p": {"electrons_per_atom": 5.1, "centre_eV": -3.09, "lower_mark_eV": -6.1, "upper_mark_eV": -1.4}}, "shares_within_0.3_eV_of_the_valence_band_top_percent": {"C 2p": 42, "Cl 3p": 28, "N 2p": 14, "Cr 3d": 13, "the rest": 3}, "shares_within_0.3_eV_of_the_conduction_band_bottom_percent": {"Cr 3d": 49, "Cl 3p": 18, "N 2p": 16, "C 2p": 13, "the rest": 4}, "shares_of_the_highest_filled_state_percent": {"C 2p": 40, "Cl 3p": 29, "N 2p": 16, "Cr 3d": 11, "the rest": 4}, "shares_of_the_lowest_empty_state_percent": {"Cr 3d": 49, "Cl 3p": 17, "C 2p": 16, "N 2p": 15, "the rest": 3}}, "structure": {"cell": {"a": 14.111, "b": 8.542, "c": 14.307, "beta": 96.96}, "sites": [["Cr", "4e", 0, 0.1995, 0.25], ["C", "8f", 0.0062, 0.2679, 0.8989], ["C", "8f", 0.0314, 0.4165, 0.8724], ["C", "8f", 0.0322, 0.4555, 0.1273], ["C", "8f", 0.0837, 0.2457, 0.5724], ["C", "8f", 0.1211, 0.4839, 0.0942], ["C", "8f", 0.1475, 0.3686, 0.5677], ["N", "8f", 0.0133, 0.3128, 0.1607], ["H", "8f", 0.0551, 0.1709, 0.8959], ["H", "8f", 0.2172, 0.3505, 0.5453], ["Cl", "8f", 0.1182, 0.0608, 0.5427], ["Cl", "8f", 0.1286, 0.065, 0.2836], ["Cl", "8f", 0.1422, 0.4474, 0.8373], ["Cl", "8f", 0.199, 0.3306, 0.0918]], "relaxed_in": "r²SCAN+rVV10", "starting_structure": "a measured one from the Crystallography Open Database"}, "ground_state": {"method": "r²SCAN+rVV10", "program": "our DFT code", "energy_above_hull_meV_per_atom": 308, "magnetic_order": "none"}, "notes_on_the_results": {"notes": ["The remaining notes are on the crystal's structure and ground state.", "In our tests on crystals of molecules, so narrow a gap in r²SCAN+rVV10 was typically 25 to 40% narrower than HSE06's."]}, "run_times": {"this_property": ["Our DFT code, r²SCAN+rVV10 single point with density of states (54 atoms, 48 k-points, 256-point k-mesh for the density of states): 2.9 min on 16 vCPUs (Intel Xeon)."]}}